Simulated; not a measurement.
{"formula": "CaS2O3·6H2O", "space_group": "P-1", "property": "Seebeck coefficient against doping and temperature", "of": {"carriers": "holes"}, "method": {"name": "Boltzmann equation at a constant relaxation time, on r²SCAN's bands with spin–orbit coupling and without rVV10", "program": "The DFT code and BoltzTraP2 26.3.1", "known_error": "In our only tests with gaps over 1 eV in r²SCAN, on three oxides and TiCoSb, whose gaps reach 2.2 eV, it fell short of all 14 measured coefficients, typically by a third. Our checks add no k-points between the lines that a note describes, so a value can occasionally be off by several times what they show, above all where many bands cross near an edge, as in a supercell."}, "notes": ["Each mass is that of one parabolic band with as many holes and the same conductivity or Seebeck coefficient.", "The values without an axis are for grains of all orientations side by side. In so low a symmetry the axes are the conductivity's principal ones, which are found anew at each doping and temperature.", "While one sign of carrier conducts, the coefficient depends on how the relaxation time changes with energy, and not on its length. The second set of values has scattering in proportion to the density of states, which in doped crystals missed measurements by more, nearly always falling short, and sometimes had the wrong sign.", "Doping only moves the Fermi level in the static crystal's bands, which is crude at 10²¹ per cm³. Phonon drag and polarons are left out, and whether the crystal can be so doped or so heated isn't calculated.", "The remaining notes are on the crystal's structure and ground state.", "The gap in r²SCAN+rVV10 is typically 20 to 30% too narrow, by our tests."], "caution": "Some of these results are doubtful; see the notes after them.", "structure": {"cell": {"a": 5.708, "b": 7.355, "c": 11.074, "alpha": 72.07, "beta": 80.68, "gamma": 87.53}, "sites": [["Ca", "2i", 0.0895, 0.3903, 0.2635], ["H", "2i", -0.0102, 0.7783, 0.0988], ["H", "2i", 0.0329, 0.0395, 0.6163], ["H", "2i", 0.0722, 0.3355, 0.5464], ["H", "2i", 0.1317, 0.9689, 0.7459], ["H", "2i", 0.1707, 0.7297, 0.4744], ["H", "2i", 0.1922, 0.6594, 0.931], ["H", "2i", 0.2623, 0.7804, 0.1029], ["H", "2i", 0.3035, 0.3869, -0.0071], ["H", "2i", 0.3587, 0.6645, 0.8034], ["H", "2i", 0.3576, 0.189, 0.0893], ["H", "2i", 0.4462, 0.0633, 0.3535], ["H", "2i", 0.4619, 0.2226, 0.416], ["S", "2i", 0.3789, 0.1004, 0.8537], ["S", "2i", 0.4454, 0.3014, 0.6803], ["O", "2i", -0.0007, 0.7335, 0.5014], ["O", "2i", 0.0336, 0.9304, 0.6938], ["O", "2i", 0.137, 0.7068, 0.0886], ["O", "2i", 0.222, 0.5968, 0.8637], ["O", "2i", 0.2269, 0.4128, 0.6554], ["O", "2i", 0.3061, 0.3181, 0.0835], ["O", "2i", 0.3579, 0.576, 0.321], ["O", "2i", 0.4352, 0.2013, 0.3367], ["O", "2i", 0.4859, 0.7981, 0.4182]], "relaxed_in": "r²SCAN+rVV10", "starting_structure": "a measured one from the Crystallography Open Database"}, "values": {"net_doping_per_cm3": [1e+18, 1e+19, 1e+20, 1e+21], "seebeck_coefficient_microvolt_per_K": {"300 K": [788, 590, 391, 188], "600 K": [814, 615, 417, 214], "900 K": [829, 630, 432, 230]}, "seebeck_coefficient_with_scattering_by_density_of_states_microvolt_per_K": {"300 K": [802, 604, 405, 204], "600 K": [834, 636, 437, 236], "900 K": [849, 650, 452, 251]}, "seebeck_coefficient_by_axis_microvolt_per_K": {"best conducting": {"300 K": [791, 592, 394, 192], "600 K": [812, 614, 415, 212], "900 K": [827, 629, 430, 229]}, "second": {"300 K": [776, 578, 379, 175], "600 K": [815, 616, 418, 218], "900 K": [829, 630, 431, 229]}, "third": {"300 K": [797, 598, 400, 196], "600 K": [816, 617, 418, 215], "900 K": [832, 634, 435, 234]}}, "conductivity_over_relaxation_time_1e18_per_ohm_m_s": {"300 K": [0.0006, 0.0059, 0.059, 0.54], "600 K": [0.00038, 0.0038, 0.038, 0.35], "900 K": [0.00029, 0.0029, 0.029, 0.27]}, "conductivity_over_relaxation_time_by_axis_1e18_per_ohm_m_s": {"best conducting": {"300 K": [0.00081, 0.0081, 0.081, 0.75], "600 K": [0.00052, 0.0052, 0.052, 0.48], "900 K": [0.00039, 0.0039, 0.039, 0.37]}, "second": {"300 K": [0.00053, 0.0053, 0.053, 0.47], "600 K": [0.00032, 0.0032, 0.032, 0.3], "900 K": [0.00025, 0.0025, 0.025, 0.23]}, "third": {"300 K": [0.00044, 0.0044, 0.043, 0.4], "600 K": [0.00029, 0.0029, 0.029, 0.27], "900 K": [0.00023, 0.0023, 0.022, 0.21]}}, "fermi_level_below_the_valence_band_top_eV": {"300 K": [-0.2, -0.14, -0.08, -0.02], "600 K": [-0.43, -0.32, -0.2, -0.07], "900 K": [-0.67, -0.49, -0.32, -0.13]}, "conductivity_mass_in_electron_masses": {"300 K": [47, 47, 48, 52], "600 K": [75, 75, 75, 80], "900 K": [98, 98, 98, 100]}, "seebeck_mass_in_electron_masses": {"300 K": [9.8, 9.8, 9.7, 8.6], "600 K": [6.0, 6.0, 5.9, 5.4], "900 K": [4.5, 4.5, 4.4, 4.1]}, "highest_power_factor_over_relaxation_time_1e10_W_per_m_K2_s": {"300 K": 1.9, "600 K": 1.6, "900 K": 1.4}, "doping_at_that_power_factor_per_cm3": {"300 K": 9e+20, "600 K": 1e+21, "900 K": 1e+21}, "seebeck_coefficient_at_that_power_factor_microvolt_per_K": {"300 K": 198, "600 K": 214, "900 K": 230}, "gap_of_these_bands_eV": 4.85}, "ground_state": {"method": "r²SCAN+rVV10", "program": "dft", "energy_above_hull_meV_per_atom": 12, "magnetic_order": "none"}, "notes_on_the_results": {"notes": ["The holes are so heavy that they may hop rather than move in bands, which the calculation assumes.", "The bands have a gap of 4.85 eV, against a gap of 4.85 eV without spin–orbit coupling.", "Within 0.3 eV of their top, the valence bands have maxima at the zone-boundary point k = (0.5, 0, 0) (one valley), at the zone-boundary point k = (0.5, 0, 0) (one valley, 0.03 eV lower), at Γ (one valley, 0.04 eV lower) and at the zone-boundary point k = (0, 0, 0.5) (one valley, 0.16 eV lower). Here k is in the reciprocal axes of the conventional cell. Valleys with a barrier of under 15 meV between them count as one. Where two bands cross, the interpolation can make the crossing look like a valley.", "The sums count the calculated bands' states within 1.2 eV of the band edges, with BoltzTraP2's limit on the Fermi function's argument (fd._FD_XMAX) set to 60. For the second set, our script finds the mean squared velocity at each energy in bins of 0.005 meV, on up to eight randomly shifted k-meshes.", "BoltzTraP2 interpolated the bands from 472 k-points that symmetry leaves distinct, and misses further points near the edges by about 1 meV. The crystal's lattice planes lie up to 10.4 Å apart, so each k-point near a band edge was put on a line of 12 across the zone, at right angles to those planes. As a check, the sums were repeated with lines of half as many, and with a Fourier series that is smoother from one line to the next, each time with other random shifts. That changes the given tables of Seebeck coefficients and conductivities by 2% or less, with a coefficient's size taken as at least 86 μV/K and at most 500.", "The highest power factor is sought among the dopings of 10¹⁷ to 10²¹ per cm³ that give the coefficient the carriers' own sign, and leave the Fermi level within 0.5 eV of the gap. At 600 and 900 K it is still rising at one of those limits.", "The remaining notes are on the crystal's structure and ground state.", "Its volume ends 5% smaller than in the measured structure from which it began. The calculation leaves out thermal and zero-point expansion."]}, "run_times": {"this_property": ["r²SCAN single point, 2 runs (48 atoms): 9 s (24 k-points) and 19 s (96 k-points) on 16 vCPUs (AMD EPYC).", "r²SCAN single point with band energies, 2 runs (48 atoms, 24 k-points): 11 s (bands at 22 k-points) and 30 s (bands at 103 k-points) on 16 vCPUs (AMD EPYC).", "r²SCAN+SOC single point with band energies, 3 runs (48 atoms, 24 k-points): from 30 s (bands at 20 k-points) to 70 s (bands at 50 k-points) on 16 vCPUs (Intel Xeon), summing to 2.7 min.", "r²SCAN+SOC single point with band energies, 2 runs (48 atoms, 24 k-points): 5.7 min (bands at 182 k-points) and 7.7 min (bands at 183 k-points) on 16 vCPUs (Intel Xeon).", "BoltzTraP2, band interpolation and Boltzmann transport, 3 runs (48 atoms, 9 bands): from 12 s (295 irreducible k-points) to 18 s (472 irreducible k-points) on 4 vCPUs (AMD EPYC), summing to 47 s.", "BoltzTraP2, band interpolation and search for valleys (48 atoms, 9 bands, 113 irreducible k-points): 3 s on 4 vCPUs (AMD EPYC).", "Together these used 4.7 vCPU-hours."]}}